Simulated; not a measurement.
{"subject": "Diffusion of one Zr adatom on Mo(110)", "series": ["Adatoms on Mo(110), in which the adatom changes", "Zr adatoms on metals' bcc (110) faces, in which the substrate's metal changes"], "substrate": "The cell has Mo₆₄ and one adatom, in 10.89 × 10.89 Å at 109°, and is 22.2 Å high. It was cut from the bcc crystal (a = 3.143 Å in r²SCAN+rVV10), with close-packed rows along x, and its lowest 32 atoms are held. The clean slab was relaxed in each semilocal method, also from one random shake, which found nothing lower by over 0.02 eV. No other reconstruction was tried, whatever the real face does.", "method": {"r²SCAN+rVV10": "Plane-wave PAW in the DFT code, with a cutoff of 450 eV (the middle of a smooth one), 3 × 3 k-points centred on Γ, Gaussian smearing of 0.15 eV extrapolated to zero, and a dipole correction. Spin is collinear, with a free moment. Each site and saddle is converged to 0.03 eV/Å on DFT's own forces, and each saddle's DFT curvature along its path is negative or nearly zero, unless a doubt says otherwise. Forces had an SCF tolerance of 1e-6 eV an atom, which is looser than the default. Each energy had the default, and the program's search for lower electronic states.", "PBEsol": "Converged in the same way at its own lattice constant (-0.4%), with a cutoff of 420 eV. Its points began at r²SCAN+rVV10's, and it had no search of its own for other sites or paths.", "RPBE": "Converged in the same way at its own lattice constant (+1.0%), with a cutoff of 420 eV. Its points began at r²SCAN+rVV10's, and it had no search of its own for other sites or paths.", "search": "The learned potential PET-MAD-S v1.6.0 and then PET-OMAD-S v1.0.0, corrected to this case's 11 r²SCAN+rVV10 points, proposed the structures. From 6 unlike places it found 1 site and traced 2 paths between sites, and 2 exchanges with one surface atom, of which DFT followed the lowest if it came within about 0.6 eV of the hops. Every energy here is DFT's, but which sites a saddle joins, and the stability of each point in other directions, rest on that corrected potential. An exchange that DFT didn't follow can still end far below the adatom's lowest site.", "left_out": "The energies have no zero-point or thermal part, and no spin–orbit coupling. The cell is neutral, and the surface has no defects but those named."}, "known_errors": ["Against 87 measured barriers on flat faces, mostly of metals, r²SCAN+rVV10's median error is 26% (0.08 eV), more often too high than too low, which misses our mark of 20%. Between cases that share an adatom or a substrate and differ by over 0.1 eV, it has the right order in 169 of 186 pairs, with a mean error of 47% of the mean difference. The measurements have errors too, and those of different laboratories sometimes differ severalfold. On the 67 that all three have, the median errors are 25% in r²SCAN+rVV10, 26% in PBEsol and 19% in RPBE.", "Against 26 measured adsorption energies of metal atoms, nearly all on metals, r²SCAN+rVV10's median error is 26% (0.53 eV; always guessing the measured median gives 15%), and it binds too strongly in 21. That misses our mark of 10%.", "A harder search from other starts, begun on another potential, was made for 24 random cases of this sort. It changed none of 31 barriers by over 0.03 eV, and 2 more had a value in only one of the searches. Rearranged structures are only met by chance, and it met one over 0.1 eV below the usual search's lowest in 1 of those cases. In one its lowest site was 1.6 eV (20%) higher.", "In 15 random cases on flat metals, two more layers with a finer k-mesh and more vacuum changed barriers by a mean of 0.01 eV (2% of their mean size) and at most 0.03 eV, and adsorption energies by a mean of 0.04 eV (1% or less of their mean size) and at most 0.14 eV. In 1 case the larger cell gave no barrier. In one more the two cells' lowest sites were unlike structures, 2.8 eV apart.", "In 11 random cases on flat metals, a wider cell changed barriers by a mean of 0.01 eV (3% of their mean size) and at most 0.07 eV, and adsorption energies by a mean of 0.04 eV (1% of their mean size) and at most 0.11 eV. In one more the two cells' lowest sites were unlike structures, 1.1 eV apart."], "meanings": "An adsorption energy is from the clean slab and the free atom, and is negative where the atom binds. A barrier for hopping is the highest saddle on the lowest route that was found from the adatom's lowest site to a copy of it, less that site's energy. A structure counts as rearranged, and not as a site, if an atom of the slab has left its place, or if the adatom lies over 2 Å below where it would touch the slab from above (by covalent radii).", "energies_eV": {"barrier for hopping, in the easiest direction": {"r²SCAN+rVV10": 0.307, "PBEsol": 0.287, "RPBE": 0.272}, "adsorption energy": {"r²SCAN+rVV10": -5.954, "PBEsol": -6.685, "RPBE": -5.57}}, "agreement_between_methods": ["The barrier for hopping spans 0.035 eV among these 3 methods, or 12% of their mean size.", "The adsorption energy spans 1.115 eV among these 3 methods, or 18% of their mean size.", "They agree on the sign of each energy that more than one of them gives."], "rates_per_second": {"about": "At 25, 100, 250 and 400 °C, for crossing one copy of that saddle from the site that its barrier counts from, by transition-state theory with no tunnelling or recrossing. Every method takes r²SCAN+rVV10's prefactors, which treat the adatom alone, on a held slab, as a quantum harmonic oscillator. The prefactors haven't been checked against measurements, and an error of 0.1 eV in a barrier changes a rate 49-fold at 25 °C and 5.6-fold at 400 °C.", "hopping, in the easiest direction": {"prefactor": "1.7e12, 1.7e12, 1.7e12, 1.7e12 (from vibrations of 1.7, 2.7 and 5.9 THz at the site, and 2.6 and 5.9 THz across the saddle)", "r²SCAN+rVV10": "1.1e7, 1.2e8, 1.9e9, 8.6e9", "PBEsol": "2.4e7, 2.3e8, 2.9e9, 1.2e10", "RPBE": "4.3e7, 3.6e8, 4.1e9, 1.6e10", "fastest_over_slowest": "3.9, 3, 2.2, 1.8"}}, "routes_in_r²SCAN+rVV10": {"barrier for hopping, in the easiest direction": "Routes of this height span the whole plane. On the corrected potential one of them has 1 move, of 2.7 Å, and advances by (0.9, -2.6) Å."}, "sites_and_saddles_in_r²SCAN+rVV10": {"lowest site": {"place": "a long bridge (the lattice's own site)", "nearest_neighbours_A": "2 Mo at 2.63, 2 Mo at 2.97", "height_over_the_clean_slab's_outermost_atom_A": 2.08, "most_displaced_atom_of_the_slab": "Mo, by 0.08 Å", "adatom's_Bader_charge_e": 0.8, "adatom's_Hirshfeld_moment_muB": 0.64, "cell's_moment_muB": 0.82, "change_in_the_work_function_eV": -0.79, "atoms_around_the_adatom_A": "Zr 0.00 0.00 0.00; Mo -0.92 -1.30 -2.09; Mo 0.92 1.30 -2.09; Mo -1.78 1.26 -2.01; Mo 1.78 -1.26 -2.01; Mo 0.00 0.00 -4.26"}, "saddle of the hop": {"energy_over_the_lowest_site_eV": 0.307, "place": "a short bridge", "nearest_neighbours_A": "2 Mo at 2.55", "height_over_the_clean_slab's_outermost_atom_A": 2.07, "most_displaced_atom_of_the_slab": "Mo, by 0.10 Å", "adatom's_Bader_charge_e": 0.83, "adatom's_Hirshfeld_moment_muB": 0.3, "cell's_moment_muB": 0.41, "change_in_the_work_function_eV": -0.74, "adatom's_rough_share_of_the_motion_along_the_path": 0.97, "atoms_around_the_adatom_A": "Zr 0.00 0.00 0.00; Mo -0.41 1.37 -2.11; Mo 0.42 -1.37 -2.11; Mo -2.24 -1.25 -2.01; Mo 2.24 1.24 -2.01; Mo -3.14 1.28 -2.02; Mo 3.14 -1.28 -2.02"}}, "clean_surface": {"work_function_eV": {"r²SCAN+rVV10": 4.75, "PBEsol": 4.72, "RPBE": 4.43}, "top_layer's_d_band_centre_from_the_Fermi_level_eV": {"r²SCAN+rVV10": {"Mo": -0.22}}}, "free_atom": {"moment_muB": {"r²SCAN+rVV10": 4.0, "PBEsol": 4.0, "RPBE": 2.0}, "note": "Each is that method's lowest state, while the real atom has 2 unpaired electrons (by ASE's table)."}, "run_times": ["r²SCAN+rVV10 relaxation of a bulk metal in the DFT code (1 atoms): 9 s on 8 vCPUs (AMD EPYC).", "r²SCAN+rVV10 relaxation of a clean slab (64 atoms): 388 s on 16 vCPUs (AMD EPYC).", "search for sites and paths on the learned potential PET-MAD-S v1.6.0 (65 atoms): 275 s on 8 vCPUs (AMD EPYC).", "r²SCAN+rVV10 single points that steer the search in the DFT code, 3 runs (65 atoms): 95 to 412 s each on 16 vCPUs (AMD EPYC, Intel Xeon).", "search for sites and paths on the learned potential PET-OMAD-S v1.0.0, corrected to the DFT points so far, 2 runs (65 atoms): 147 to 228 s each on 8 vCPUs (AMD EPYC).", "r²SCAN+rVV10 points that settle a minimum, and its search for lower states, in the DFT code (65 atoms): 551 s on 16 vCPUs (AMD EPYC).", "r²SCAN+rVV10 points that settle a saddle, and its search for lower states, in the DFT code (65 atoms): 1,147 s on 16 vCPUs (Intel Xeon).", "r²SCAN+rVV10 single point of a clean slab, with the search for lower states, in the DFT code (64 atoms): 391 s on 16 vCPUs (AMD EPYC).", "r²SCAN+rVV10 states of a free atom in the DFT code (1 atoms): 291 s on 8 vCPUs (AMD EPYC).", "r²SCAN+rVV10 single points for the adatom's vibrations in the DFT code, 2 runs (65 atoms): 1,588 to 1,590 s each on 16 vCPUs (Intel Xeon).", "PBEsol relaxation of a bulk metal in the DFT code (1 atoms): 7 s on 8 vCPUs (AMD EPYC).", "PBEsol relaxation of a clean slab, 2 runs (64 atoms): 19 to 195 s each on 16 vCPUs (AMD EPYC).", "PBEsol single point of a clean slab, with the search for lower states, in the DFT code (64 atoms): 199 s on 16 vCPUs (AMD EPYC).", "PBEsol states of a free atom in the DFT code (1 atoms): 100 s on 8 vCPUs (AMD EPYC).", "PBEsol points that settle a minimum, and its search for lower states, in the DFT code (65 atoms): 274 s on 16 vCPUs (AMD EPYC).", "PBEsol points that settle a saddle, and its search for lower states, in the DFT code (65 atoms): 438 s on 16 vCPUs (AMD EPYC).", "RPBE relaxation of a bulk metal in the DFT code (1 atoms): 7 s on 8 vCPUs (AMD EPYC).", "RPBE relaxation of a clean slab, 2 runs (64 atoms): 21 to 323 s each on 16 vCPUs (AMD EPYC).", "RPBE single point of a clean slab, with the search for lower states, in the DFT code (64 atoms): 215 s on 16 vCPUs (AMD EPYC).", "RPBE states of a free atom in the DFT code (1 atoms): 22 s on 8 vCPUs (AMD EPYC).", "RPBE points that settle a minimum, and its search for lower states, in the DFT code (65 atoms): 910 s on 16 vCPUs (Intel Xeon).", "RPBE points that settle a saddle, and its search for lower states, in the DFT code (65 atoms): 409 s on 16 vCPUs (AMD EPYC)."]}